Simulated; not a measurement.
{"formula": "WFeRuIr", "space_group": "Pmmm", "property": "optical response and colour of a metal", "method": {"name": "r²SCAN", "program": "dft", "known_error": "In our tests on 21 metals, its reflectance near 633 nm missed the measured one by 4 percentage points in the median, but by 19 to 28 in copper, TiN and AuAl₂, and in an earlier test by 38 in VN."}, "notes": ["The spectrum is that of independent particles, without local fields or spin–orbit coupling. The free electrons' damping isn't calculated, but taken as 0.1 eV. The transitions between bands are smeared by 0.1 eV, and their lifetimes, which would smooth peaks and dips, are left out.", "A reflectance is a flat surface's at normal incidence, and the colour is that of its mirror reflection in daylight. They and ε are means over polarisations. The film is free-standing and has that mean ε, and the sunlight is AM1.5G. The sphere is far smaller than the wavelength, and a value for a range is a mean over photon energy.", "These are the figures of the magnetic order that is given, and can change much with that order. The plasma energy and colour can be far off if the moments are false.", "The lowest plasmon is taken as the first energy at which ε₁ rises through zero with an ε₂ under 2, or under 5 if that zero is sharp.", "The remaining notes are on the crystal's structure and ground state.", "r²SCAN puts the magnetic metals Cr, Fe and Co too low in energy beside many of their compounds, so one that has been made can seem unstable, most of all where that element is among its competing phases.", "r²SCAN can give a metal moments that are too large, or that the real one lacks, and can choose the wrong order."], "caution": "The crystal's structure or ground state is in some doubt; see the notes after the results.", "structure": {"cell": {"a": 3.647, "b": 3.848, "c": 3.943}, "sites": [["W", "1a", 0, 0, 0], ["Fe", "1g", 0, 0.5, 0.5], ["Ru", "1f", 0.5, 0.5, 0], ["Ir", "1d", 0.5, 0, 0.5]], "relaxed_in": "r²SCAN", "starting_structure": "a calculated one from the Alexandria database"}, "values": {"unscreened_plasma_energy_of_free_electrons_eV": 4.15, "least_unscreened_plasma_energy_over_polarisations_eV": 3.78, "polarisation_of_plasmon_and_onset": "along c", "lowest_plasmon_eV": null, "interband_onset_eV": null, "reflectance_percent": {"450 nm": 63, "550 nm": 64, "633 nm": 64, "650 nm": 64}, "permittivity_at_633_nm": {"ε1": 2.0, "ε2": 40}, "interband_ε2": {"0.5 eV": 108, "0.75 eV": 62, "1 eV": 55, "1.25 eV": 54, "1.5 eV": 53, "2 eV": 40, "3 eV": 33, "5 eV": 10}, "colour_CIELAB": {"L*": 84, "a*": 0, "b*": 0, "C*": 0}, "sunlight_absorbed_by_an_opaque_piece_percent": 34, "daylight_through_a_10_nm_film_percent": 10, "width_of_hyperbolic_range_eV": 0.0, "absorption_of_a_small_sphere_in_water_um2_per_um3": {"400 to 700 nm": 7.3, "700 to 1350 nm": 2.6}, "mean_interband_ε2_from_800_to_2500_nm": 62}, "ground_state": {"method": "r²SCAN", "program": "dft", "energy_above_hull_meV_per_atom": 142, "magnetic_order": "antiferromagnetic"}, "notes_on_the_results": {"notes": ["The free electrons' plasma energy is 4.15 eV (4.3 along a, 3.8 along b and 4.4 along c). The plasmon is given for light polarised along c, where the crystal conducts best. That polarisation's ε₁ first rises through zero at 0.81 eV, but with an ε₂ of 58 that is too damped to count as a plasmon. That polarisation has no plasmon up to 24 eV.", "For light polarised along c, the ε₂ of the transitions between bands is already over 1 at 0.3 eV, the lowest energy that is looked at, so no onset is given.", "At 633 nm, depending on the polarisation, it reflects 62% along a, 66% along b and 63% along c, a contrast of 4 points.", "The absorption of a small sphere of it in water has no strong, clear peak between 0.5 and 5 eV, but rises to 42 μm² per μm³ by 5 eV. The sphere's plasmon needs ε₁ near −3.5 and a small ε₂.", "From 2.05 eV to 2.63 eV, ε₁ is negative for one polarisation and positive for another, and that is the widest of several such stretches. But to count as hyperbolic it has to be larger in size than ε₂ in both, and no such range is 0.05 eV wide. Within that stretch it comes nearest at 2.24 eV, where ε is 4.5 + 38i along a, −2.4 + 40i along b and −4.0 + 35i along c.", "The remaining notes are on the crystal's structure and ground state.", "Against the structure on which the magnetic orders were first compared, the lowest one's relaxation strains the crystal by up to 1.7%."]}, "run_times": {"this_property": ["r²SCAN single point with independent-particle optics (8 atoms, 1,872 k-points, 468-point k-mesh for the optics, 140 bands, k·p interpolation between the k-points, spin-polarised): 2.6 min on 16 vCPUs (Intel Xeon)."]}}